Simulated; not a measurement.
{"formula": "ScNi2As2", "space_group": "P4/nmm", "property": "orbital make-up of the electronic states", "method": {"name": "r²SCAN, with Löwdin's projections of the states", "program": "our DFT code", "known_error": "In our tests on 61 crystals, our DFT code and VASP agreed within 0.05 eV on a centre and 1 point on a share nine times in ten, but another choice of orbitals often changes a share by 10 to 60% of itself, and typically moves a centre by 0.1 eV, or by 0.3 for an early metal's d and 0.7 for a metal's p."}, "notes": ["Our DFT code projects the states on free atoms' orbitals, made orthogonal by Löwdin's method, and our own script averages over energy, so counts and shares are approximate.", "A shell's centre is the mean energy of the middle 80% of its filled states, over all its element's atoms, and its marks are the means around their 10% and 90% points. Its count includes its share of the bonds, so a formally empty shell has one too.", "Energies are from the Fermi level, and states are counted down to −12 eV, or −17 for Sc 3d, As 4s and As 4p. A shell may have gaps between its marks, so its centre is a mean and needn't be a level. Weight in a distant band can pull a mark far out, and the centre too.", "Densities of states are of both spins, and are converged to about 5%, except beside narrow peaks and in dips. Those at the Fermi level are averaged over about 0.1 eV, so beside a steep edge they take in its tail.", "The rest of the states lies in shells that aren't named, such as most elements' outer s, or in no orbital, as between the atoms. Most metals' empty p shells aren't projected on, so their neighbours' counts and shares take in part of that weight.", "The d shell of Sc is wide enough to take in part of the neighbours' states, so its weight in the filled states and at the Fermi level can be too high."], "structure": {"origin_choice": 2, "cell": {"a": 3.889, "c": 9.926}, "sites": [["Sc", "2c", 0.25, 0.25, 0.2262], ["Ni", "2a", 0.75, 0.25, 0], ["Ni", "2c", 0.25, 0.25, 0.6362], ["As", "2b", 0.75, 0.25, 0.5], ["As", "2c", 0.25, 0.25, 0.8644]], "relaxed_in": "r²SCAN", "starting_structure": "a calculated one from the Alexandria database"}, "values": {"filled_shells": {"Sc 3d": {"electrons_per_atom": 1.9, "centre_eV": -2.43, "lower_mark_eV": -7.3, "upper_mark_eV": -0.3}, "Ni 3d": {"electrons_per_atom": 8.9, "centre_eV": -2.34, "lower_mark_eV": -4.3, "upper_mark_eV": -1.0}, "As 4s": {"electrons_per_atom": 1.6, "centre_eV": -12.17, "lower_mark_eV": -14.2, "upper_mark_eV": -6.2}, "As 4p": {"electrons_per_atom": 3.8, "centre_eV": -4.8, "lower_mark_eV": -7.5, "upper_mark_eV": -1.4}}, "states_at_the_fermi_level_per_eV_per_atom": 0.57, "mean_states_per_eV_per_atom_in_ranges_from_the_fermi_level": {"−1.5 to 0 eV": 0.7, "−0.3 to 0 eV": 0.54, "0 to 0.3 eV": 0.48, "0 to 1.5 eV": 0.47}, "shares_at_the_fermi_level_percent": {"Ni 3d": 47, "As 4p": 23, "Sc 3d": 21, "As 4s": 4, "the rest": 5}, "states_at_the_fermi_level_per_eV_per_atom_of_its_element": {"Sc 3d": 0.59, "Ni 3d": 0.67, "As 4s": 0.058, "As 4p": 0.33}}, "ground_state": {"method": "r²SCAN", "program": "our DFT code", "energy_above_hull_meV_per_atom": 123, "magnetic_order": "none"}, "notes_on_the_results": {"notes": ["Within 1.5 eV of the Fermi level the density of states, per eV and atom and averaged over about 0.1 eV, is highest (1.20) at the lower end of that range. Within 1.5 eV of the Fermi level it is lowest (0.19) at +0.40 eV."]}, "run_times": {"this_property": ["Our DFT code, r²SCAN single point with density of states (10 atoms, 324 k-points, 2,023-point k-mesh for the density of states): 15 s on 16 vCPUs (AMD EPYC)."]}}